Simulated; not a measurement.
{"formula": "SiC", "space_group": "P6_3mc", "property": "point defect", "of": {"defect": "H on C's site", "site": ["C", "2a", 0, 0, 0.1874]}, "method": {"name": "HSE06 supercell at one k-point, with the atoms relaxed from where r²SCAN left them after a search in PBEsol, and corrected for its size, with r²SCAN's changes of energy in a larger supercell of 184 atoms", "program": "VASP 6.6.1, with our DFT code for the band gap and the permittivities, and pydefect 0.10.1 for the correction", "known_error": "This sort of defect wasn't checked systematically, but donors' levels deeper than 0.1 eV were 0.3 eV from measured ones on average, and anion vacancies' 0.5 eV; those tests had no larger supercell and no relaxation in the hybrid. This method failed a later check on impurities of many sorts, though it would have passed without the cases in Ge. It missed 11 of 52 measured levels, and we allowed at most a fifth. With each missed one put at a band edge, it was off by 17% of the gap on average, and a guess of mid-gap by 24%. That leaves out 54 more, which it hadn't settled or hadn't been run for. Of the 33 in hosts other than Ge it missed 2, and was off by 9%, against that guess's 24%."}, "notes": ["Only the nearest neighbours are listed, so longer bonds may be left out. An element's sites are numbered in the order in which the structure lists them.", "The remaining notes are on the crystal's structure and ground state.", "A crystal with this formula and space group has been made, but this one began from another, predicted structure, and needn't have the same arrangement of atoms.", "The gap in r²SCAN is typically 20 to 30% too narrow, by our tests."], "caution": "Some of these results are doubtful; see the notes after them.", "structure": {"cell": {"a": 3.078, "c": 10.076}, "sites": [["Si", "2a", 0, 0, 0], ["Si", "2b", "1/3", "2/3", 0.2501], ["C", "2a", 0, 0, 0.1874], ["C", "2b", "1/3", "2/3", 0.4381]], "relaxed_in": "r²SCAN", "starting_structure": "a calculated one from the Alexandria database"}, "values": {"host_band_gap_eV": 3.14, "stable_charges": [3, 1, 0, -1], "transition_levels": [{"charges": "+3/+1", "above_valence_band_eV": 0.85, "below_conduction_band_eV": 2.29}, {"charges": "+1/0", "above_valence_band_eV": 1.99, "below_conduction_band_eV": 1.15}, {"charges": "0/-1", "above_valence_band_eV": 2.63, "below_conduction_band_eV": 0.51}], "capture_of_a_carrier": {"charge_before": 0, "captures": "hole", "zero_phonon_line_eV": 1.99, "relaxation_energy_eV": 0.42, "mean_phonon_energy_meV": 80, "huang_rhys_factor": 5.2, "classical_barrier_to_nonradiative_capture_eV": 1.48, "emission_peak_if_radiative_eV": 1.57, "emission_width_at_300_K_eV": 0.45}}, "ground_state": {"method": "r²SCAN", "program": "our DFT code", "energy_above_hull_meV_per_atom": 0, "magnetic_order": "none"}, "notes_on_the_results": {"notes": ["Charges from +3 to −3 were calculated, in a supercell of 96 atoms whose images lie 10.1 Å apart. There, at one mean-value k-point, away from Γ, VASP relaxed 53 defect structures with PBEsol, and then, with r²SCAN, the best at each charge that the defect held. A relaxation stops, often at its first step in the second functional, once it is predicted to gain under 4 meV more in the first or 8 meV in the second, and that gain is counted. One that runs out of steps may have up to 50 meV left. The size correction (after Kumagai and Oba) uses a static permittivity of 9.8 to 10.4 by axis. Each of two sites of C had its own search through the charges. The numbers here are for the site C1, on which the defect costs least in r²SCAN, to within 0.05 eV, at a charge of 0.", "VASP then relaxed the perfect cell and seven of the defect's structures in HSE06, on the same lattice. The perfect cell's atoms hardly moved. The valence-band top is the perfect cell's highest level, moved by r²SCAN's step from its k-point to the true top, and the gap of 3.1 eV is HSE06's by our DFT code.", "With r²SCAN, VASP also relaxed the states that are stable or nearly so in a larger supercell, of 184 atoms whose images lie 13.0 Å apart, and corrected them likewise. That changed their energies by −0.14 eV at +3, 0.00 eV at +2, +0.06 eV at +1, +0.07 eV at 0, +0.08 eV at −1 and +0.01 eV at −2. HSE06 wasn't run in that cell, and its energies at those charges are given the same changes.", "As the Fermi level rises through the gap, the defect's charge goes from +3 to +1, then 0, then −1. (+3/+1) lies 0.85 eV above the valence-band top and 2.29 eV below the conduction-band bottom. It takes more than one electron at once (negative U), and there the charge +2 lies 0.14 eV higher. (+1/0) lies 1.99 eV above the valence-band top and 1.15 eV below the conduction-band bottom. (0/−1) lies 2.63 eV above the valence-band top and 0.51 eV below the conduction-band bottom.", "Counting from the valence-band top, the study from r²SCAN's energies, in the same gap, has (+3/+1) at 0.90 eV; (+1/0) at 2.03 eV; (0/−1) at 2.74 eV.", "At a charge of +3, it has 3 Si at 1.97 to 2.24 Å, where C had 4 Si at 1.89 Å (of which 1 Si is now 2.51 Å away). At a charge of +1, it has 2 Si at 1.65 Å, where C had 4 Si at 1.89 Å (of which 2 Si are now 2.66 Å away), and lies 1.0 Å off the site. At a charge of 0, with one unpaired electron and 61% of the atoms' spin on two Si, it has 2 Si at 1.64 Å, where C had 4 Si at 1.89 Å (of which 2 Si are now 2.52 Å away), and lies 0.9 Å off the site. At a charge of −1, it has 2 Si at 1.61 to 1.64 Å, where C had 4 Si at 1.89 Å (of which 2 Si are now 2.38 Å away), and lies 0.9 Å off the site.", "At a charge of −3 it can rearrange, but the best such structure that was found misses being stable by 0.75 eV where it comes nearest: it has 3 Si at 1.69 to 1.73 Å, where C had 4 Si at 1.89 Å (of which 1 Si is now 2.46 Å away), and lies 0.9 Å off the site.", "The defect's own relaxation in HSE06 gained 0.01 eV at +3, 0.01 eV at +2, 0.01 eV at +1, 0.01 eV at 0, 0.00 eV at −1, 0.00 eV at −2 and 0.00 eV at −3.", "At a charge of 0 the defect can capture a hole from the valence-band top, which frees 1.99 eV. The atoms then move, by 1.1 amu^½ Å in mass-weighted distance, and give 0.42 eV to phonons, so the emission peaks at 1.57 eV. Of that relaxation, 0.10 eV is the correction for the cell's size, mostly for the ions' polarisation beyond it. The motion and its forces are only those within the cell. By the forces that set off that motion, the phonons' mean energy is 80 meV, and so the Huang–Rhys factor is 5.2. That makes the band 0.43 eV wide at half its height in the cold, and 0.45 eV at 300 K. The two states' parabolas cross 1.5 eV up, which is the classical barrier to capture without light. Any error in HSE06's gap passes into these energies. Stiff modes rule the phonons' mean energy, so the Huang–Rhys factor is a lower bound. In our one test, HSE06 put the emission of C in GaN 0.6 eV too low.", "The levels on the other site are only for information, and are from r²SCAN's energies in the first supercell, counted from HSE06's valence-band top. On C2 it costs 0.11 eV more in mid-gap, and has (+3/+2) at 0.83 eV; (+2/+1) at 0.88 eV; (+1/0) at 2.06 eV; (0/−1) at 2.72 eV.", "HSE06 often makes so wide a gap too narrow, by a few tenths of an eV or, in the widest, by over 2 eV, so levels may lie further from one edge or both than is given, and one just inside the true gap may be missed.", "The functionals r²SCAN, HSE06 and DD-RSH-CAM agree that this defect can turn positive (a donor level) or negative (an acceptor level), and that it is stable at a charge of +3, +1, 0 and −1. A level counts here however deep it is, and needn't dope the crystal. Further charges may be stable in r²SCAN. Of the levels that can be compared, (0/−1) differs most: r²SCAN, HSE06 and DD-RSH-CAM put it 87%, 84% and 83% of the way up their gaps, and differ by 4% of the gap. These results aren't independent: each hybrid starts from r²SCAN's structures and spins and tries no other charge, and r²SCAN takes HSE06's band edges.", "Across a series of dopants on C's site in this crystal, r²SCAN, HSE06 and DD-RSH-CAM mostly agree on the trend of the levels that all three give as values. Among 26 dopants, 612 pairs of those levels have the same charges and lie at least 5% of the gap apart in some functional, and all three put 551 of these pairs in the same order. That leaves out any level that one of them doesn't settle, on which they may agree less. On whether a dopant can turn positive, negative, both or neither anywhere in the gap, they agree for 20 of the 24 whose stable charges all three give."]}, "run_times": {"this_property": ["Our DFT code, r²SCAN single point (8 atoms, 192 k-points): 10 s on 4 vCPUs (Intel Xeon).", "Our DFT code, HSE06 single point with band energies (8 atoms, 192 k-points, bands at 2 k-points): 10 s on 16 vCPUs (Intel Xeon).", "Our DFT code, r²SCAN single point with band energies (8 atoms, 300 k-points, bands at 4 k-points): 7 s on 4 vCPUs (Intel Xeon).", "Our DFT code, r²SCAN DFPT Γ-point phonons, permittivity and Born charges with their ground state (8 atoms, 192 k-points, further k-points of its own for the field's response): 13 s on 16 vCPUs (Intel Xeon).", "pydefect, finite-size charge corrections, 71 runs: 2 to 4 s each on 4 vCPUs (AMD EPYC), summing to 3.4 min.", "Its runs, timed or not, include those on the perfect crystal, and the semilocal search for the defect's structures."]}}